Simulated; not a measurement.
{"formula": "Mn2CrAl", "space_group": "P4/mmm", "property": "magnetocrystalline anisotropy and orbital moments", "method": {"name": "r²SCAN with spin–orbit coupling, in the projected form, by second variation, summed by tetrahedra", "program": "dft", "known_error": "On 20 ferromagnetic metals in our tests, given their measured structures and orders, it had the measured easy direction for 16 and the anisotropy constant within a factor of two for 10, but another order can reverse its sign. r²SCAN has no unique form for spins that can tilt. On 60 random magnets with small cells, in the DFT code but with smearing, older PAW data and coarser k-meshes, the spin–orbit part in its multicollinear form, which we trust less, differed from the projected form's by a median of 21%, and had the other sign for 6. In the projected form, second variation came within 10% of self-consistent runs for 56 of the 58 of those that had both."}, "notes": ["In the calculated order, spins are opposed in all of the Cr–Mn pairs at 2.63 Å and in none of the Mn–Mn pairs at 2.89 Å. The real crystal's pattern can be another.", "The anisotropy field is 2K/M, the magnetic hardness is √(K/μ₀M²), and the bound on the energy product is for a coercivity as large as that field.", "The anisotropy is for 0 K, and includes the dipolar energy. We haven't tested the orbital moments against measurements.", "The remaining notes are on the crystal's structure and ground state.", "r²SCAN puts the magnetic metals Cr, Fe and Co too low in energy beside many of their compounds, so one that has been made can seem unstable, most of all where that element is among its competing phases.", "r²SCAN can give a metal moments that are too large, or that the real one lacks, and can choose the wrong order.", "r²SCAN's large moments on Mn made several metals' volumes over 5% too large in our tests."], "values": {"anisotropy_constant_MJ_per_m3": 0.075, "anisotropy_energy_meV_per_magnetic_atom": 0.0089, "easy_axis": "c", "direction_is_clear_of_the_k_point_error": true, "anisotropy_field_T": 0.22, "magnetic_hardness_parameter": 0.36, "bound_on_the_energy_product_kJ_per_m3": 110, "spin_magnetisation_T": 0.84, "orbital_moments_μB": {"spins along c": {"Mn": 0.012, "Cr": -0.017}, "spins along a": {"Mn": 0.012, "Cr": -0.015}}}, "structure": {"cell": {"a": 3.101, "c": 5.954}, "sites": [["Mn", "2g", 0, 0, 0.243], ["Cr", "1c", 0.5, 0.5, 0], ["Al", "1d", 0.5, 0.5, 0.5]], "relaxed_in": "r²SCAN", "starting_structure": "a calculated one from the Open Quantum Materials Database"}, "ground_state": {"method": "r²SCAN", "program": "dft", "energy_above_hull_meV_per_atom": 46, "magnetic_order": "ferrimagnetic"}, "notes_on_the_results": {"notes": ["Spin–orbit coupling is added to the collinear state by second variation. In r²SCAN the spin moments within atomic spheres are Mn 3.63, Cr −2.96, Al −0.09 μB. The magnetic atoms are taken to be those of Mn and Cr.", "The easy axis is c. Spins at right angles to it, along a, cost 0.0089 meV per magnetic atom more, so K = 0.075 MJ/m³, to within about 0.015 from the k-points and how they are summed.", "In meV per magnetic atom, the energy along a less that along c is made of +0.0071 from spin–orbit coupling in second variation with smearing, +0.0028 from removing the smearing and −0.0010 from the dipolar fields between the atoms (without a sample's shape). Half the change in each element's spin–orbit energy is Mn +0.0094, Cr −0.0034, Al +0.0009. That splits what two elements cause together equally between them, and would add up to the first part if second order were exact.", "Orbital moments are means over a site's atoms, projected on orthogonalised (Löwdin) atomic orbitals, in second variation, and positive where parallel to the atom's spin.", "The dipolar part is summed over the spin density of the run without spin–orbit coupling. It leaves out each atom's field on itself, taking an atom to be all the points that lie nearest to it.", "In its projected form, r²SCAN sees the spin density only along the direction that is being tested, so a tilt of the spins away from that direction has no exchange field.", "The finest k-mesh has 6,912 points. The directions' energies are summed on it by tetrahedra, which have no smearing but converge more slowly with the k-mesh. The density, the spin and orbital moments and the elements' shares have a Gaussian smearing of 0.1 eV. The PAW data and the cutoff, of 528 eV, are the defaults of the DFT code.", "The remaining notes are on the crystal's structure and ground state.", "The crystal lies 46 meV per atom above another structure of this formula, one from the Materials Project in space group Fm-3m."]}, "run_times": {"this_property": ["r²SCAN single point (4 atoms, 864 k-points, spin-polarised): 7 s on 4 vCPUs (Intel Xeon).", "NumPy and SciPy, dipolar sum over the spin density: 1 s on 4 vCPUs (Intel Xeon).", "r²SCAN single point with force-theorem magnetic anisotropy, continued from the converged state (4 atoms, 864 k-points, 6,912-point k-mesh for the non-self-consistent bands, spin-polarised): 48 s on 4 vCPUs (Intel Xeon).", "Together these used 3.7 vCPU-minutes."]}}